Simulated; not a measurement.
{"formula": "Cr4GeAsN2", "space_group": "P-6m2", "property": "relaxed structure and formation energy", "method": {"name": "r²SCAN", "program": "dft", "known_error": "On magnetic metals in our tests, it missed measured formation enthalpies by 0.08 eV per atom and volumes by 2% on average. Its competing phases and elements may have used any of our builds. Put on one zero, their energies agreed within 0.13 meV per atom in nine of ten, but about one magnetic run in fifty ended in another state."}, "notes": ["A learned potential took the relaxation's first steps, and DFT finished it. No distortion of lower symmetry was looked for, except any that an order of spins or orbitals brings, so the crystal may be unstable against one.", "The hull is built from a list of measured and predicted phases of these elements, in the same method. Most of those were relaxed by a learned potential and then loosely by DFT, which in a few left the potential's cell as it was.", "In our tests the cohesive energies of 22 transition metals missed by 0.4 eV per atom on average, and a compound carries its elements' errors in proportion.", "The states at the Fermi level are averaged over about 0.1 eV.", "A label such as Cr1 counts that element's sites, in the structure's order.", "Our list of phases has no other structure of this formula, so none was compared.", "r²SCAN can give a metal moments that are too large, or that the real one lacks, and can choose the wrong order."], "values": {"formation_energy_eV_per_atom": -0.394, "energy_above_hull_meV_per_atom": 140, "cohesive_energy_eV_per_atom": 4.18, "band_gap_eV": 0.0, "states_at_fermi_level_per_eV_per_atom": 0.15, "unenhanced_sommerfeld_coefficient_mJ_per_K2_per_mol_of_atoms": 0.36, "density_g_per_cm3": 6.67, "volume_Å3_per_atom": 11.94, "magnetic_order": "antiferromagnetic", "kind_of_order_is_decided_in_this_method": true, "net_moment_μB_per_formula_unit": 0.0, "dimensions_of_bonding": 3, "is_polar": false, "nearest_neighbours_Å": {"Cr–N": 2.0, "Cr–As": 2.51, "Cr–Ge": 2.67}, "neighbours": {"Cr1": "3 N at 2.10 Å, 3 As at 2.51 Å and 9 Cr (3 at 2.72 and 6 at 3.08 Å) [CrN₃As₃ octahedron, angles 76 to 95°]", "Cr2": "3 N at 2.00 Å, 3 Ge at 2.67 Å and 9 Cr (3 at 2.72 and 6 at 3.08 Å)", "Ge": "6 Cr at 2.67 Å and 6 Ge at 3.08 Å", "As": "6 Cr at 2.51 Å", "N": "6 Cr (3 at 2.00 and 3 at 2.10 Å)"}, "lowest_mixture_of_other_formulas": [{"formula": "CrN", "space_group": "Fm-3m", "share_of_atoms": 0.5, "formation_energy_eV_per_atom": -0.862, "structure_is_from": "the Materials Project"}, {"formula": "CrAs", "space_group": "P6_3/mmc", "share_of_atoms": 0.25, "formation_energy_eV_per_atom": -0.404, "structure_is_from": "the Materials Project"}, {"formula": "Cr5Ge3", "space_group": "I4/mcm", "share_of_atoms": 0.2, "formation_energy_eV_per_atom": -0.012, "structure_is_from": "the Materials Project"}, {"formula": "Ge", "share_of_atoms": 0.05}], "energy_above_that_mixture_meV_per_atom": 140}, "structure": {"cell": {"a": 3.078, "c": 11.645}, "sites": [["Cr", "2g", 0, 0, 0.3477], ["Cr", "2h", "1/3", "2/3", 0.1715], ["Ge", "1a", 0, 0, 0], ["As", "1d", "1/3", "2/3", 0.5], ["N", "2i", "2/3", "1/3", 0.2512]], "relaxed_in": "r²SCAN", "before_relaxation": {"source": "a calculated one from the Open Quantum Materials Database", "space_group": "P-6m2", "cell": {"a": 2.986, "c": 11.599}, "sites": [["Cr", "2g", 0, 0, 0.3351], ["Cr", "2h", "1/3", "2/3", 0.1704], ["Ge", "1a", 0, 0, 0], ["As", "1d", "1/3", "2/3", 0.5], ["N", "2i", "2/3", "1/3", 0.253]]}}, "notes_on_the_results": {"notes": ["Through its 3 As and 3 N, Cr1 shares a face with 1 Cr, edges with 9 Cr, and corners with 9 Cr (Cr–N/As–Cr 139 to 175°). Through its 3 N, Cr2 shares edges with 3 Cr, and corners with 9 Cr (Cr–N–Cr 100 to 175°). That count leaves out Ge.", "The formation energy is relative to antiferromagnetic bcc Cr, diamond Ge, black As (not its usual form) and N₂ molecules.", "Its electrons could fill whole bands, but these overlap the next by at least 1.08 eV."]}, "run_times": {"relaxation_and_ground_state": ["The learned potential PET-OMat, first guess at the structure, which DFT may not use (8 atoms): 8 s on 4 vCPUs (AMD EPYC).", "r²SCAN single point, 14 runs: from 11 s (8 atoms, 128 k-points, spin-polarised) to 70 s (8 atoms, 1,280 k-points, spin-polarised) on 4 vCPUs (Intel Xeon), summing to 7.5 min.", "r²SCAN single point, 9 runs (16 atoms, spin-polarised): from 5 s (216 k-points, light settings) to 17 s (288 k-points, light settings) on 16 vCPUs, summing to 2.0 min.", "r²SCAN relaxation, 7 runs (spin-polarised): from 8 s (8 atoms, 1,280 k-points, 4 steps) to 23 s (16 atoms, 288 k-points, 7 steps) on 16 vCPUs, summing to 86 s.", "r²SCAN single point with band energies (16 atoms, 768 k-points, bands at 116 k-points, spin-polarised): 37 s on 16 vCPUs (Intel Xeon).", "Together these used 95 vCPU-minutes."]}}